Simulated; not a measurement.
{"formula": "MgZr2N", "space_group": "R-3m", "property": "surface energy and work function", "of": {"face": "(0 0 0 1)", "terminations": ["Mg, with Zr at 2.62 Å beneath it as cut", "Zr, with N at 1.23 Å beneath it as cut"]}, "method": {"name": "r²SCAN on a slab", "program": "dft", "known_error": "In our r²SCAN tests, work functions were 0.2 eV too low on average and up to 0.7 (37 faces of 16 crystals), and five elements' mean surface energies within 21% of measurement; compounds' are untested."}, "notes": ["The surface stress is rough: in our test on one face of a metal, it went from 0.8 to 1.9 N/m with the mesh and the thickness.", "The cut breaks 32.0 Mg–Zr (3.24 Å) bonds per nm², for the two new faces together.", "The slab's two sides differ, so its energy and stress are their means, and any pair of numbers is in the order of the terminations.", "The slab is bare and stoichiometric. A learned potential (PET-OMat) chose its cut and starting positions, from which r²SCAN relaxed it, with its middle held. A reconstruction may have been missed, and no other thickness was tried."], "values": {"mean_surface_energy_J_per_m2": 1.28, "work_function_eV": [3.98, 4.47], "mean_tensile_surface_stress_averaged_over_directions_N_per_m": 0.9, "outer_atoms_move_out_from_slab_middle_A": [{"Mg": -0.07}, {"Zr": 0.0}]}, "structure": {"cell": {"a": 3.291, "c": 23.087}, "sites": [["Mg", "3a", 0, 0, 0], ["Zr", "6c", 0, 0, 0.2197], ["N", "3b", 0, 0, 0.5]], "relaxed_in": "r²SCAN", "starting_structure": "a calculated one from the Alexandria database", "slab": {"atoms": 8, "thickness_A": 15.4, "surface_cell": {"a": 3.29, "b": 3.29, "gamma": 120.0}}}, "ground_state": {"method": "r²SCAN", "program": "dft", "energy_above_hull_meV_per_atom": 62, "magnetic_order": "none"}, "notes_on_the_results": {"notes": ["The remaining notes are on the crystal's structure and ground state.", "The crystal's relaxation began in space group C2/m with 4 atoms in the primitive cell, and ended within 0.03 Å of the higher symmetry of space group R-3m."]}, "run_times": {"this_property": ["The learned potential PET-OMat, first guess at the structure, which DFT may not use (4 atoms): 11 s on 4 vCPUs (AMD EPYC).", "The learned potential PET-OMat, screening and relaxations of candidate slabs, 3 runs (at most 112 atoms): from 24 s (1 face) to 2.1 min (13 faces) on 16 vCPUs (AMD EPYC), summing to 3.1 min.", "r²SCAN relaxation in a fixed cell (8 atoms, 121 k-points, cell with vacuum, 4 steps): 13 s on 4 vCPUs (AMD EPYC 9R45).", "r²SCAN relaxation in a fixed cell (24 atoms, 55 k-points, cell with vacuum, 5 steps): 57 s on 16 vCPUs (Intel Xeon).", "r²SCAN single point, 4 runs: from 22 s (8 atoms, 289 k-points, cell with vacuum) to 96 s (24 atoms, 119 k-points, cell with vacuum) on 4 vCPUs, summing to 4.0 min.", "r²SCAN relaxation in a fixed cell, 2 runs (cell with vacuum): 59 s (24 atoms, 55 k-points, 5 steps) and 70 s (48 atoms, 33 k-points, 7 steps) on 16 vCPUs (AMD EPYC).", "r²SCAN single point, 4 runs: from 16 s (4 atoms, 2,737 k-points) to 94 s (48 atoms, 68 k-points, cell with vacuum) on 16 vCPUs, summing to 3.5 min.", "Together these used 2.9 vCPU-hours.", "These runs were for 4 cuts of its faces together."]}}